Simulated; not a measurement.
{"formula": "CoCrS3", "space_group": "P2_1/m", "property": "effective masses", "method": {"name": "r²SCAN without spin–orbit coupling or phonons, as the bare bands' conductivity masses, averaged over each edge's carriers at 300 K", "program": "The DFT code and BoltzTraP2 26.3.1", "known_error": "We have no test on magnets, whose masses depend strongly on the functional."}, "notes": ["A carrier's mass is the harmonic mean over directions.", "The distance to the next band is the least at one k-point, among the states within 0.1 eV of the edge.", "A density-of-states mass is that of one band with both spins which would hold as many carriers.", "The moments are held in their order, which a real crystal may have lost at 300 K. Another order, even of nearly the same energy, can halve or double a heavy mass.", "Coordinates of k are in the reciprocal axes of the conventional cell.", "The remaining notes are on the crystal's structure and ground state.", "r²SCAN can choose the wrong magnetic order, or give one to a crystal that really has none."], "caution": "Some of these results are doubtful; see the notes after them.", "structure": {"cell": {"a": 5.876, "b": 3.365, "c": 8.476, "beta": 103.63}, "sites": [["Co", "2e", 0.2352, 0.25, 0.4884], ["Cr", "2e", 0.3565, 0.25, 0.8368], ["S", "2e", 0.5393, 0.25, 0.3567], ["S", "2e", 0.7367, 0.25, 0.0016], ["S", "2e", 0.9747, 0.25, 0.6422]], "relaxed_in": "r²SCAN", "starting_structure": "a calculated one from the Alexandria database"}, "values": {"electron_mass_mₑ": 0.83, "electron_masses_by_direction_mₑ": {"along [101]": 0.54, "along b": 0.7, "at 21° from [10−1]": 3.2}, "electron_density_of_states_mass_mₑ": 1.3, "effective_density_of_conduction_states_at_300_K_per_cm3": 3.7e+19, "conduction_bottom_at": "near k = (0, 0.3, 0)", "distance_to_the_next_conduction_band_of_its_spin_eV": 0.54, "distance_to_the_conduction_bottom_of_the_other_spin_eV": 0.32, "hole_mass_mₑ": 1.3, "hole_masses_by_direction_mₑ": {"at 8° from c": 0.9, "along b": 1.4, "at 8° from the normal to the bc plane": 2.1}, "hole_density_of_states_mass_mₑ": 1.5, "effective_density_of_valence_states_at_300_K_per_cm3": 4.7e+19, "valence_top_at": "Γ", "distance_to_the_next_valence_band_of_its_spin_eV": 0.15, "distance_to_the_valence_top_of_the_other_spin_eV": 0.31}, "ground_state": {"method": "r²SCAN", "program": "dft", "energy_above_hull_meV_per_atom": 66, "magnetic_order": "ferromagnetic", "kind_of_order_is_decided_in_this_method": false}, "notes_on_the_results": {"notes": ["The gap of these bands, 0.25 eV, is well under HSE06's, 0.78, but HSE06 can overstate the gaps of such compounds, so either may be the nearer.", "The real crystal may be a metal, without these band edges.", "The remaining notes are on the crystal's structure and ground state.", "The magnetic order is undecided, since the lowest states are too close to rank with confidence.", "The gap depends on the order: in r²SCAN and on the same k-points, another state, with opposed spins and no net moment, has a gap that is 0.27 eV wider.", "Calculated moments can open a gap as narrow as this crystal's in one that is really a metal, as r²SCAN's do in TaSe₂, though a real gap may also be wider."]}, "run_times": {"this_property": ["r²SCAN single point with band energies, 6 runs (10 atoms, 288 k-points, spin-polarised): from 13 s (bands at 1 k-point) to 23 s (bands at 320 k-points) on 16 vCPUs (AMD EPYC), summing to 1.9 min.", "BoltzTraP2, band interpolation and Boltzmann transport (10 atoms, 9 bands, 613 irreducible k-points): 12 s on 4 vCPUs (AMD EPYC).", "Together these used 31 vCPU-minutes."]}}